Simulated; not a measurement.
{"formula": "TmNiGe2", "space_group": "Cmcm", "property": "orbital make-up of the electronic states", "method": {"name": "r²SCAN, with Löwdin's projections of the states", "program": "our DFT code", "known_error": "In our tests on 61 crystals, our DFT code and VASP agreed within 0.05 eV on a centre and 1 point on a share nine times in ten, but another choice of orbitals often changes a share by 10 to 60% of itself, and typically moves a centre by 0.1 eV, or by 0.3 for an early metal's d and 0.7 for a metal's p."}, "notes": ["Our DFT code projects the states on free atoms' orbitals, made orthogonal by Löwdin's method, and our own script averages over energy, so counts and shares are approximate.", "A shell's centre is the mean energy of the middle 80% of its filled states, over all its element's atoms, and its marks are the means around their 10% and 90% points. Its count includes its share of the bonds, so a formally empty shell has one too.", "Energies are from the Fermi level, and states are counted down to −12 eV, or −17 for Tm 5d, Ge 4s and Ge 4p. A shell may have gaps between its marks, so its centre is a mean and needn't be a level. Weight in a distant band can pull a mark far out, and the centre too.", "Densities of states are of both spins, and are converged to about 5%, except beside narrow peaks and in dips. Those at the Fermi level are averaged over about 0.1 eV, so beside a steep edge they take in its tail.", "The rest of the states lies in shells that aren't named, such as most elements' outer s, or in no orbital, as between the atoms. Most metals' empty p shells aren't projected on, so their neighbours' counts and shares take in part of that weight.", "The d shell of Tm is wide enough to take in part of the neighbours' states, so its weight in the filled states and at the Fermi level can be too high.", "The remaining notes are on the crystal's structure and ground state.", "A real form can lie above another if it is made at high pressure or temperature. DFT can also misrank two forms, as r²SCAN puts rutile above anatase, and hcp Co above bcc.", "Tm is calculated as trivalent, with its 4f electrons held in the core, so their moment and levels are left out. Its PAW file is pslibrary's, regenerated with an added f projector that was set by agreement with VASP."], "caution": "The crystal's structure or ground state is in some doubt; see the notes after the results.", "values": {"filled_shells": {"Tm 5d": {"electrons_per_atom": 2.2, "centre_eV": -3.12, "lower_mark_eV": -9.1, "upper_mark_eV": -0.5}, "Ni 3d": {"electrons_per_atom": 8.9, "centre_eV": -2.5, "lower_mark_eV": -4.0, "upper_mark_eV": -1.3}, "Ge 4s": {"electrons_per_atom": 1.3, "centre_eV": -9.43, "lower_mark_eV": -11.9, "upper_mark_eV": -4.3}, "Ge 4p": {"electrons_per_atom": 2.9, "centre_eV": -3.89, "lower_mark_eV": -8.1, "upper_mark_eV": -1.1}}, "states_at_the_fermi_level_per_eV_per_atom": 0.36, "mean_states_per_eV_per_atom_in_ranges_from_the_fermi_level": {"−1.5 to 0 eV": 0.49, "−0.3 to 0 eV": 0.37, "0 to 0.3 eV": 0.32, "0 to 1.5 eV": 0.29}, "shares_at_the_fermi_level_percent": {"Ni 3d": 29, "Tm 5d": 29, "Ge 4p": 29, "Ge 4s": 8, "the rest": 6}, "states_at_the_fermi_level_per_eV_per_atom_of_its_element": {"Tm 5d": 0.41, "Ni 3d": 0.42, "Ge 4s": 0.055, "Ge 4p": 0.21}}, "structure": {"cell": {"a": 3.995, "b": 16.76, "c": 4.079}, "sites": [["Tm", "4c", 0, 0.108, 0.25], ["Ni", "4c", 0, 0.3237, 0.25], ["Ge", "4c", 0, 0.4589, 0.25], ["Ge", "4c", 0, 0.7485, 0.25]], "relaxed_in": "r²SCAN", "starting_structure": "a calculated one from the Materials Project"}, "ground_state": {"method": "r²SCAN", "program": "our DFT code", "energy_above_hull_meV_per_atom": 14, "magnetic_order_without_4f_moments": "none"}, "notes_on_the_results": {"notes": ["Within 1.5 eV of the Fermi level the density of states, per eV and atom and averaged over about 0.1 eV, is highest (0.72) at the lower end of that range. Within 1.5 eV of the Fermi level it is lowest (0.21) at +0.90 eV.", "The remaining notes are on the crystal's structure and ground state.", "The crystal lies 14 meV per atom above another structure of this formula, one from the Materials Project in space group Immm."]}, "run_times": {"this_property": ["Our DFT code, r²SCAN single point with density of states (8 atoms, 9×9×9 k-mesh, 4,624-point k-mesh for the density of states): 38 s on 16 vCPUs (AMD EPYC)."]}}